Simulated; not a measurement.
{"material": "Zn₀.₆₂₅Mg₀.₃₇₅Te/In₀.₁₈₇₅Al₀.₈₁₂₅Sb on InP₀.₅₆₂₅Sb₀.₄₃₇₅(110)", "family": "junctions between semiconductors of different families", "design": {"substrate": "InP0.5625Sb0.4375", "face": "110", "first": "Zn0.625Mg0.375Te", "second": "In0.1875Al0.8125Sb"}, "junction": "Zn₀.₆₂₅Mg₀.₃₇₅Te/In₀.₁₈₇₅Al₀.₈₁₂₅Sb on InP₀.₅₆₂₅Sb₀.₄₃₇₅(110)", "substrate": "InP0.5625Sb0.4375", "face": "110", "method": "VASP. Each layer is strained to the substrate's lattice and relaxed in r²SCAN+rVV10. Its band edges are HSE06's, plus the shift that spin–orbit coupling gives the valence edge in r²SCAN. A superlattice of the two, relaxed in r²SCAN, lines them up. An alloy's conduction edge is the centre of its lowest unfolded valley. Its valence edge comes from the centre of its cell's three top levels, split again by the standard three-band formula, with its parents' calculated splitting under this strain and the cell's own strength of spin–orbit coupling.", "check_against_measurements": {"summary": "Against 14 measured junctions between families, the barrier for holes missed by 0.38 eV on average and by up to 0.75. Ten have germanium or its tin alloy as one side, six of them from one laboratory, and all ten steps came out too large in size. Only two join a III–V to a II–VI, and both came out about 0.2 eV too small. The other two, with silicon and copper chloride, came out 0.6 eV too small, and silicon-rich layers were left out of these rules after that was seen. Ten were measured on (001), where the offset depends on the interface's make-up, and all were calculated on (110). Barriers for electrons missed by 0.34 on average, their changes were no better than predicting none, and the gaps weren't scored.", "properties": {"barrier for holes": {"bar": "missed, with values 0.38 eV off on average against a bar of 0.34, though its error in a change is 0.17 where predicting no change has 0.49", "least_change_taken_as_resolved": "0.65 eV"}}, "failed": {"barrier for electrons": "an error in a change of 0.34 eV, against a bar of 0.17 and 0.33 for predicting no change"}}, "limits": "The atoms are at rest and the interfaces abrupt. Each layer is taken as coherent and uniform, whether or not it could be grown so. This method's gaps are mostly too small, by up to about 0.3 eV in cubic III–V compounds, 0.5 in cubic II–VI ones and 0.9 in ZnO, so it can close a narrow gap that is really open. Real interfaces between families mix and dope each other, which is left out. Against the centre of the top levels in cells of 256 atoms, in r²SCAN without spin–orbit coupling, an alloy's valence edge was mostly within 0.04 eV, but up to 0.12 too low in alloys of very unlike anions, whose highest, partly localised level lay up to 0.18 above it. The small cell also mixes the valleys, so the conduction edge can lie 0.3 eV above the cell's lowest level, and is then uncertain by about 0.1.", "definition": "A barrier is the step in energy that a carrier meets in passing from the first layer into the second, as the mean of the superlattice's two interfaces. For electrons it is the second layer's conduction edge less the first's, and for holes the first layer's valence edge less the second's.", "barriers_eV": {"HSE06": {"electrons": -0.11, "holes": -0.864}, "HSE06 with spin–orbit coupling": {"electrons": -0.11, "holes": -0.804}}, "alignment_as_calculated": "of type I, with both carriers in the second layer, though its smaller barrier is near enough to zero for the method's error to change the type", "first_layer": {"material": "Zn0.625Mg0.375Te", "cell": "one special quasirandom structure of 32 atoms", "unstrained_a_by_Vegards_law_A": 6.224, "mean_strain_in_plane_percent": -0.93, "strain_along_growth_axis_percent": 0.82, "mean_tensile_stress_in_plane_GPa": -0.7, "mean_bond_lengths_A": {"Mg–Te": 2.759, "Zn–Te": 2.645}, "band_gap_eV": {"HSE06": 2.525, "HSE06 with spin–orbit coupling": 2.273}, "HSE06_valleys_above_conduction_edge_eV": {"Γ": [0.0], "L": [0.58, 0.57, 0.46, 0.46], "X": [0.6, 0.6, 0.49], "Δ": [0.68, 0.68, 0.56]}, "splitting_of_top_two_valence_bands_from_its_parents_under_this_strain_eV": 0.068, "small_cells_own_highest_level_above_the_valence_edge_eV": -0.0, "structure_before_relaxing": {"cell_A": [[8.72, 0.0, 0.0], [0.0, 12.332, 0.0], [0.0, 0.0, 8.852]], "symbols": ["Zn", "Te", "Zn", "Te", "Zn", "Te", "Zn", "Te", "Zn", "Te", "Zn", "Te", "Mg", "Te", "Mg", "Te", "Zn", "Te", "Zn", "Te", "Mg", "Te", "Zn", "Te", "Mg", "Te", "Zn", "Te", "Mg", "Te", "Mg", "Te"], "positions_A": [[0.0, 0.0, 1.106], [0.0, 1.542, 3.319], [2.18, 3.083, 3.319], [2.18, 4.624, 1.106], [0.0, 0.0, 5.532], [0.0, 1.542, 7.745], [2.18, 3.083, 7.745], [2.18, 4.624, 5.532], [0.0, 6.166, 1.106], [0.0, 7.708, 3.319], [2.18, 9.249, 3.319], [2.18, 10.79, 1.106], [0.0, 6.166, 5.532], [0.0, 7.708, 7.745], [2.18, 9.249, 7.745], [2.18, 10.79, 5.532], [4.36, 0.0, 1.106], [4.36, 1.542, 3.319], [6.54, 3.083, 3.319], [6.54, 4.624, 1.106], [4.36, 0.0, 5.532], [4.36, 1.542, 7.745], [6.54, 3.083, 7.745], [6.54, 4.624, 5.532], [4.36, 6.166, 1.106], [4.36, 7.708, 3.319], [6.54, 9.249, 3.319], [6.54, 10.79, 1.106], [4.36, 6.166, 5.532], [4.36, 7.708, 7.745], [6.54, 9.249, 7.745], [6.54, 10.79, 5.532]]}, "structure_after_relaxing": {"cell_A": [[8.72, 0.0, 0.0], [0.0, 12.332, 0.0], [0.0, 0.0, 8.874]], "symbols": ["Zn", "Te", "Zn", "Te", "Zn", "Te", "Zn", "Te", "Zn", "Te", "Zn", "Te", "Mg", "Te", "Mg", "Te", "Zn", "Te", "Zn", "Te", "Mg", "Te", "Zn", "Te", "Mg", "Te", "Zn", "Te", "Mg", "Te", "Mg", "Te"], "positions_A": [[0.0, 0.063, 1.135], [0.0, 1.536, 3.325], [2.152, 3.051, 3.31], [2.107, 4.538, 1.125], [0.0, 0.045, 5.506], [-0.0, 1.485, 7.758], [2.149, 3.034, 7.804], [2.179, 4.456, 5.55], [-0.0, 6.109, 1.163], [-0.0, 7.751, 3.239], [2.148, 9.314, 3.276], [2.178, 10.902, 1.172], [0.0, 6.138, 5.516], [0.0, 7.585, 7.86], [2.13, 9.301, 7.79], [2.1, 10.798, 5.464], [4.36, 0.065, 1.145], [4.36, 1.617, 3.253], [6.568, 3.051, 3.311], [6.613, 4.538, 1.125], [4.36, 0.05, 5.52], [4.36, 1.571, 7.851], [6.571, 3.034, 7.804], [6.541, 4.456, 5.55], [4.36, 6.146, 1.138], [4.36, 7.847, 3.321], [6.572, 9.314, 3.276], [6.542, 10.902, 1.172], [4.36, 6.142, 5.513], [4.36, 7.71, 7.762], [6.59, 9.301, 7.791], [6.62, 10.798, 5.464]]}}, "second_layer": {"material": "In0.1875Al0.8125Sb", "cell": "one special quasirandom structure of 32 atoms", "unstrained_a_by_Vegards_law_A": 6.233, "mean_strain_in_plane_percent": -1.07, "strain_along_growth_axis_percent": 0.64, "mean_tensile_stress_in_plane_GPa": -1.1, "mean_bond_lengths_A": {"Al–Sb": 2.663, "In–Sb": 2.788}, "band_gap_eV": {"HSE06": 1.551, "HSE06 with spin–orbit coupling": 1.358}, "HSE06_valleys_above_conduction_edge_eV": {"Δ": [0.1, 0.1, 0.0], "X": [0.11, 0.11, 0.02], "L": [0.2, 0.2, 0.04, 0.04], "Γ": [0.31]}, "splitting_of_top_two_valence_bands_from_its_parents_under_this_strain_eV": 0.088, "small_cells_own_highest_level_above_the_valence_edge_eV": 0.008, "structure_before_relaxing": {"cell_A": [[8.72, 0.0, 0.0], [0.0, 12.332, 0.0], [0.0, 0.0, 8.872]], "symbols": ["In", "Sb", "Al", "Sb", "Al", "Sb", "Al", "Sb", "In", "Sb", "Al", "Sb", "Al", "Sb", "Al", "Sb", "Al", "Sb", "Al", "Sb", "Al", "Sb", "Al", "Sb", "In", "Sb", "Al", "Sb", "Al", "Sb", "Al", "Sb"], "positions_A": [[0.0, 0.0, 1.109], [0.0, 1.542, 3.327], [2.18, 3.083, 3.327], [2.18, 4.624, 1.109], [0.0, 0.0, 5.545], [0.0, 1.542, 7.763], [2.18, 3.083, 7.763], [2.18, 4.624, 5.545], [0.0, 6.166, 1.109], [0.0, 7.708, 3.327], [2.18, 9.249, 3.327], [2.18, 10.79, 1.109], [0.0, 6.166, 5.545], [0.0, 7.708, 7.763], [2.18, 9.249, 7.763], [2.18, 10.79, 5.545], [4.36, 0.0, 1.109], [4.36, 1.542, 3.327], [6.54, 3.083, 3.327], [6.54, 4.624, 1.109], [4.36, 0.0, 5.545], [4.36, 1.542, 7.763], [6.54, 3.083, 7.763], [6.54, 4.624, 5.545], [4.36, 6.166, 1.109], [4.36, 7.708, 3.327], [6.54, 9.249, 3.327], [6.54, 10.79, 1.109], [4.36, 6.166, 5.545], [4.36, 7.708, 7.763], [6.54, 9.249, 7.763], [6.54, 10.79, 5.545]]}, "structure_after_relaxing": {"cell_A": [[8.72, 0.0, 0.0], [0.0, 12.332, 0.0], [0.0, 0.0, 8.871]], "symbols": ["In", "Sb", "Al", "Sb", "Al", "Sb", "Al", "Sb", "In", "Sb", "Al", "Sb", "Al", "Sb", "Al", "Sb", "Al", "Sb", "Al", "Sb", "Al", "Sb", "Al", "Sb", "In", "Sb", "Al", "Sb", "Al", "Sb", "Al", "Sb"], "positions_A": [[-0.0, 0.012, 1.109], [-0.0, 1.586, 3.421], [2.197, 3.07, 3.369], [2.179, 4.467, 1.109], [0.0, 0.007, 5.544], [-0.0, 1.586, 7.667], [2.197, 3.07, 7.72], [2.19, 4.636, 5.544], [0.0, 6.183, 1.109], [0.0, 7.772, 3.411], [2.191, 9.279, 3.365], [2.261, 10.71, 1.109], [-0.0, 6.174, 5.544], [0.0, 7.772, 7.677], [2.191, 9.279, 7.724], [2.181, 10.822, 5.544], [4.36, 0.003, 1.109], [4.36, 1.51, 3.336], [6.523, 3.07, 3.369], [6.541, 4.467, 1.109], [4.36, 0.011, 5.544], [4.36, 1.51, 7.752], [6.523, 3.07, 7.72], [6.53, 4.636, 5.544], [4.36, 6.181, 1.109], [4.36, 7.753, 3.421], [6.529, 9.279, 3.365], [6.459, 10.71, 1.109], [4.36, 6.171, 5.544], [4.36, 7.753, 7.668], [6.529, 9.279, 7.724], [6.539, 10.822, 5.544]]}}, "superlattice_before_relaxing": {"cell_A": [[8.72, 0.0, 0.0], [0.0, 12.332, 0.0], [0.0, 0.0, 35.49]], "symbols": ["Zn", "Te", "Zn", "Te", "Zn", "Te", "Zn", "Te", "Zn", "Te", "Zn", "Te", "Mg", "Te", "Mg", "Te", "Zn", "Te", "Zn", "Te", "Mg", "Te", "Zn", "Te", "Mg", "Te", "Zn", "Te", "Mg", "Te", "Mg", "Te", "Zn", "Te", "Zn", "Te", "Zn", "Te", "Zn", "Te", "Zn", "Te", "Zn", "Te", "Mg", "Te", "Mg", "Te", "Zn", "Te", "Zn", "Te", "Mg", "Te", "Zn", "Te", "Mg", "Te", "Zn", "Te", "Mg", "Te", "Mg", "Te", "In", "Sb", "Al", "Sb", "Al", "Sb", "Al", "Sb", "In", "Sb", "Al", "Sb", "Al", "Sb", "Al", "Sb", "Al", "Sb", "Al", "Sb", "Al", "Sb", "Al", "Sb", "In", "Sb", "Al", "Sb", "Al", "Sb", "Al", "Sb", "In", "Sb", "Al", "Sb", "Al", "Sb", "Al", "Sb", "In", "Sb", "Al", "Sb", "Al", "Sb", "Al", "Sb", "Al", "Sb", "Al", "Sb", "Al", "Sb", "Al", "Sb", "In", "Sb", "Al", "Sb", "Al", "Sb", "Al", "Sb"], "positions_A": [[0.0, 0.063, 1.135], [-0.0, 1.536, 3.325], [2.152, 3.051, 3.31], [2.107, 4.538, 1.125], [0.0, 0.045, 5.506], [8.72, 1.485, 7.758], [2.149, 3.034, 7.804], [2.179, 4.456, 5.55], [8.72, 6.109, 1.163], [8.72, 7.751, 3.239], [2.148, 9.314, 3.276], [2.178, 10.902, 1.172], [0.0, 6.138, 5.516], [0.0, 7.585, 7.86], [2.13, 9.301, 7.79], [2.1, 10.798, 5.464], [4.36, 0.065, 1.145], [4.36, 1.617, 3.253], [6.568, 3.051, 3.311], [6.613, 4.538, 1.125], [4.36, 0.05, 5.52], [4.36, 1.571, 7.851], [6.571, 3.034, 7.804], [6.541, 4.456, 5.55], [4.36, 6.146, 1.138], [4.36, 7.847, 3.321], [6.572, 9.314, 3.276], [6.542, 10.902, 1.172], [4.36, 6.142, 5.513], [4.36, 7.71, 7.762], [6.59, 9.301, 7.791], [6.62, 10.798, 5.464], [0.0, 0.063, 10.009], [-0.0, 1.536, 12.199], [2.152, 3.051, 12.185], [2.107, 4.538, 9.999], [0.0, 0.045, 14.381], [8.72, 1.485, 16.633], [2.149, 3.034, 16.679], [2.179, 4.456, 14.424], [8.72, 6.109, 10.037], [8.72, 7.751, 12.113], [2.148, 9.314, 12.15], [2.178, 10.902, 10.046], [0.0, 6.138, 14.39], [0.0, 7.585, 16.734], [2.13, 9.301, 16.665], [2.1, 10.798, 14.338], [4.36, 0.065, 10.02], [4.36, 1.617, 12.127], [6.568, 3.051, 12.185], [6.613, 4.538, 9.999], [4.36, 0.05, 14.394], [4.36, 1.571, 16.725], [6.571, 3.034, 16.679], [6.541, 4.456, 14.425], [4.36, 6.146, 10.012], [4.36, 7.847, 12.195], [6.572, 9.314, 12.15], [6.542, 10.902, 10.046], [4.36, 6.142, 14.387], [4.36, 7.71, 16.636], [6.59, 9.301, 16.665], [6.62, 10.798, 14.338], [8.72, 0.012, 18.857], [-0.0, 1.586, 21.17], [2.197, 3.07, 21.117], [2.179, 4.467, 18.857], [-0.0, 0.007, 23.293], [-0.0, 1.586, 25.416], [2.197, 3.07, 25.468], [2.19, 4.636, 23.293], [0.0, 6.183, 18.857], [-0.0, 7.772, 21.16], [2.191, 9.279, 21.113], [2.261, 10.71, 18.857], [-0.0, 6.174, 23.293], [-0.0, 7.772, 25.426], [2.191, 9.279, 25.472], [2.181, 10.822, 23.293], [4.36, 0.003, 18.857], [4.36, 1.51, 21.085], [6.523, 3.07, 21.117], [6.541, 4.467, 18.857], [4.36, 0.011, 23.293], [4.36, 1.51, 25.501], [6.523, 3.07, 25.468], [6.53, 4.636, 23.293], [4.36, 6.181, 18.857], [4.36, 7.753, 21.17], [6.529, 9.279, 21.113], [6.459, 10.71, 18.857], [4.36, 6.171, 23.293], [4.36, 7.753, 25.416], [6.529, 9.279, 25.472], [6.539, 10.822, 23.293], [8.72, 0.012, 27.728], [-0.0, 1.586, 30.041], [2.197, 3.07, 29.988], [2.179, 4.467, 27.728], [-0.0, 0.007, 32.164], [-0.0, 1.586, 34.287], [2.197, 3.07, 34.339], [2.19, 4.636, 32.164], [0.0, 6.183, 27.728], [-0.0, 7.772, 30.03], [2.191, 9.279, 29.984], [2.261, 10.71, 27.728], [-0.0, 6.174, 32.164], [-0.0, 7.772, 34.297], [2.191, 9.279, 34.343], [2.181, 10.822, 32.164], [4.36, 0.003, 27.728], [4.36, 1.51, 29.956], [6.523, 3.07, 29.988], [6.541, 4.467, 27.728], [4.36, 0.011, 32.164], [4.36, 1.51, 34.372], [6.523, 3.07, 34.339], [6.53, 4.636, 32.164], [4.36, 6.181, 27.728], [4.36, 7.753, 30.04], [6.529, 9.279, 29.984], [6.459, 10.71, 27.728], [4.36, 6.171, 32.164], [4.36, 7.753, 34.287], [6.529, 9.279, 34.343], [6.539, 10.822, 32.164]]}, "superlattice_after_relaxing": {"cell_A": [[8.72, 0.0, 0.0], [0.0, 12.332, 0.0], [0.0, 0.0, 35.49]], "symbols": ["Zn", "Te", "Zn", "Te", "Zn", "Te", "Zn", "Te", "Zn", "Te", "Zn", "Te", "Mg", "Te", "Mg", "Te", "Zn", "Te", "Zn", "Te", "Mg", "Te", "Zn", "Te", "Mg", "Te", "Zn", "Te", "Mg", "Te", "Mg", "Te", "Zn", "Te", "Zn", "Te", "Zn", "Te", "Zn", "Te", "Zn", "Te", "Zn", "Te", "Mg", "Te", "Mg", "Te", "Zn", "Te", "Zn", "Te", "Mg", "Te", "Zn", "Te", "Mg", "Te", "Zn", "Te", "Mg", "Te", "Mg", "Te", "In", "Sb", "Al", "Sb", "Al", "Sb", "Al", "Sb", "In", "Sb", "Al", "Sb", "Al", "Sb", "Al", "Sb", "Al", "Sb", "Al", "Sb", "Al", "Sb", "Al", "Sb", "In", "Sb", "Al", "Sb", "Al", "Sb", "Al", "Sb", "In", "Sb", "Al", "Sb", "Al", "Sb", "Al", "Sb", "In", "Sb", "Al", "Sb", "Al", "Sb", "Al", "Sb", "Al", "Sb", "Al", "Sb", "Al", "Sb", "Al", "Sb", "In", "Sb", "Al", "Sb", "Al", "Sb", "Al", "Sb"], "positions_A": [[0.0, 0.019, 1.02], [0.0, 1.419, 3.277], [2.151, 2.937, 3.256], [2.097, 4.552, 1.131], [0.0, -0.031, 5.479], [8.72, 1.405, 7.72], [2.151, 2.95, 7.753], [2.18, 4.356, 5.488], [8.72, 6.207, 0.999], [8.72, 7.676, 3.215], [2.147, 9.228, 3.218], [2.18, 10.792, 1.07], [0.0, 6.033, 5.461], [0.0, 7.519, 7.781], [2.147, 9.22, 7.709], [2.107, 10.734, 5.394], [4.36, 0.025, 0.961], [4.36, 1.499, 3.162], [6.569, 2.937, 3.256], [6.623, 4.552, 1.131], [4.36, -0.014, 5.469], [4.36, 1.484, 7.807], [6.569, 2.95, 7.753], [6.541, 4.356, 5.488], [4.36, 6.162, 1.101], [4.36, 7.777, 3.329], [6.573, 9.228, 3.218], [6.54, 10.792, 1.07], [4.36, 6.034, 5.477], [4.36, 7.616, 7.711], [6.573, 9.22, 7.709], [6.613, 10.734, 5.394], [0.0, -0.041, 9.952], [-0.0, 1.449, 12.126], [2.153, 2.967, 12.114], [2.108, 4.467, 9.937], [0.0, -0.047, 14.307], [8.72, 1.459, 16.507], [2.159, 2.996, 16.666], [2.185, 4.356, 14.363], [8.72, 6.044, 9.962], [8.72, 7.658, 12.061], [2.149, 9.22, 12.098], [2.18, 10.798, 9.98], [0.0, 6.019, 14.319], [-0.0, 7.603, 16.585], [2.178, 9.265, 16.624], [2.108, 10.721, 14.272], [4.36, -0.033, 9.972], [4.36, 1.524, 12.083], [6.567, 2.967, 12.114], [6.612, 4.467, 9.937], [4.36, -0.037, 14.364], [4.36, 1.466, 16.728], [6.561, 2.996, 16.666], [6.535, 4.356, 14.363], [4.36, 6.068, 9.967], [4.36, 7.756, 12.154], [6.572, 9.22, 12.098], [6.54, 10.798, 9.98], [4.36, 6.021, 14.315], [4.36, 7.603, 16.562], [6.542, 9.265, 16.624], [6.612, 10.721, 14.272], [8.72, 0.016, 18.998], [-0.0, 1.697, 21.229], [2.196, 3.176, 21.17], [2.17, 4.444, 18.841], [-0.0, 0.09, 23.339], [-0.0, 1.671, 25.465], [2.194, 3.16, 25.519], [2.187, 4.737, 23.348], [-0.0, 6.138, 19.025], [-0.0, 7.877, 21.21], [2.198, 9.385, 21.172], [2.285, 10.786, 18.927], [-0.0, 6.277, 23.348], [-0.0, 7.862, 25.487], [2.19, 9.368, 25.543], [2.182, 10.903, 23.365], [4.36, 0.063, 19.023], [4.36, 1.628, 21.18], [6.524, 3.176, 21.17], [6.55, 4.444, 18.841], [4.36, 0.093, 23.358], [4.36, 1.604, 25.553], [6.526, 3.16, 25.519], [6.533, 4.737, 23.348], [4.36, 6.122, 18.99], [4.36, 7.835, 21.204], [6.522, 9.385, 21.172], [6.435, 10.786, 18.927], [4.36, 6.267, 23.342], [4.36, 7.845, 25.468], [6.53, 9.368, 25.543], [6.538, 10.903, 23.365], [8.72, 0.105, 27.79], [-0.0, 1.679, 30.107], [2.201, 3.157, 30.045], [2.179, 4.551, 27.783], [-0.0, 0.11, 32.239], [-0.0, 1.589, 34.437], [2.165, 3.118, 34.356], [2.187, 4.73, 32.217], [-0.0, 6.269, 27.788], [-0.0, 7.867, 30.084], [2.197, 9.367, 30.04], [2.263, 10.803, 27.79], [-0.0, 6.27, 32.215], [-0.0, 7.766, 34.412], [2.176, 9.297, 34.334], [2.176, 10.914, 32.216], [4.36, 0.095, 27.774], [4.36, 1.593, 29.996], [6.519, 3.157, 30.045], [6.541, 4.551, 27.783], [4.36, 0.11, 32.21], [4.36, 1.618, 34.397], [6.555, 3.118, 34.356], [6.533, 4.73, 32.217], [4.36, 6.266, 27.777], [4.36, 7.831, 30.094], [6.524, 9.367, 30.04], [6.458, 10.803, 27.79], [4.36, 6.281, 32.244], [4.36, 7.811, 34.396], [6.544, 9.297, 34.334], [6.544, 10.914, 32.216]]}, "run_times": ["r²SCAN+rVV10 relaxation of a strained layer in VASP, 2 runs (32 atoms): 1,263 to 3,077 s each on 16 vCPUs (AMD EPYC).", "r²SCAN and HSE06 levels of a strained layer in VASP, 2 runs (32 atoms): 1,445 to 1,769 s each on 16 vCPUs (AMD EPYC).", "r²SCAN levels of a strained layer, without and with spin–orbit coupling, in VASP, 2 runs (32 atoms): 422 to 1,024 s each on 16 vCPUs (AMD EPYC).", "r²SCAN relaxation of the superlattice in VASP (128 atoms): 3,132 s on 60 vCPUs (AMD EPYC)."]}